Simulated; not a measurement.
{"material": "Rh₂Si on ZnSe(001)", "family": "semiconductors under one contact", "design": {"semiconductor": "ZnSe", "face": "(001)", "contact": "Rh2Si"}, "name": "Rh₂Si on ZnSe(001)", "semiconductor": "ZnSe", "semiconductor_face": "(001)", "contact": "Rh2Si", "contact_structure": "Co₂Si type", "contact_space_group": "Pnma", "spin": "none, so any magnetic order is left out", "terminating_element": null, "segregated_element": null, "method": "Periodic cells of alternating semiconductor and contact, each with two interfaces and its own orientation of the contact, which takes the strain. The learned potential PET-MAD chose each cell's endings and arrangement. Our DFT code then relaxed all but the semiconductor's middle in r²SCAN (PAW, 480 eV). A barrier joins r²SCAN's Fermi level to the bulk's HSE06 band edges through the electrostatic potential in that middle, with spin–orbit coupling in the valence edge. It and the interface energy are means of the cell's two interfaces. The interface energy is against the bulk semiconductor and the strained contact, whose strain energy is the learned potential's, at the chemical potentials given, which are in the middle of any range that is left free, and against the pure element for any added atoms. That with no reservoir has each cell at the potentials that favour it least, of those that the two crystals allow. A relaxation has settled once its forces are under 0.12 eV/Å and the next step promises under 0.03 eV, or once they are under 0.35 eV/Å and two steps have gained under 0.03 eV.", "check_against_measurements": {"summary": "The calculated electron barriers were compared with 84 published values, for cleanly laid metals and a few silicides on 16 semiconductors, and their difference between two semiconductors under one contact was 0.42 eV off (root mean square), or 0.38 eV without two partly finished cases. Diamond, SiC, GaN and ZnO were then set aside, as their barriers had been 0.6 to 1.2 eV off in separate checks of changing the contact, and on the other eleven it was 0.30 eV off, against 0.58 eV for predicting none, with barriers that were 0.16 eV too low on average, and nearly 0.4 eV on ZnS, ZnTe and CdTe. The difference between two contacts on one III–V crystal was worse than predicting none, and so was that between two nitrides or other such compounds on Si or Ge. On Ge, counting a later comparison, six of the seven contacts that were calculated under 0.35 eV measure 0.49 to 0.60. The ordered alloys, InAs, GaSb, AlSb, AlP, BP, BAs, BeTe, CdSe, the polar faces of CdS, compound contacts on any of these but Si and Ge, hole barriers, interface energies and the effect of changing the face are unchecked.", "properties": {"electron barrier": {"bar": "missed, with an error in a change of 0.42 eV, against a bar of 0.40 and 1.50 for predicting no change, once two partly finished cases are counted", "least_change_taken_as_resolved": "0.45 eV"}}, "failed": {"a barrier's change between two contacts on one III–V crystal": "an error in a change of 0.22 eV, against a bar of 0.40 and 0.17 for predicting no change", "a barrier's change between two nitrides or other such compounds on Si or Ge": "an error in a change of 0.36 eV, against a bar of 0.40 and 0.26 for predicting no change"}}, "notes": ["with one cell, the barrier is that of the arrangement found, and another search could give a different one", "every interface is clean and at 0 K; the search lets the outer 3 to 4 Å of each crystal mix, which for a reactive metal can take up most or all of the contact, as that may be only 11 Å thick", "the search is short and can miss the lowest arrangement, and the barriers have no image lowering or band bending", "the k-mesh is shifted to leave out the zone's centre, so states at a band's very edge aren't sampled; a negative barrier means that the Fermi level lies in the band, and its size is rough", "VASP supplied the band edges' small steps from the k-mesh to the true extrema, and the spin–orbit shift"], "caution": "Some of these results are doubtful; see the notes after them.", "electron_barrier_eV": 1.0, "hole_barrier_eV": 1.29, "hse06_band_gap_eV": 2.29, "interface_energy_J_per_m2": 1.46, "interface_energy_with_no_reservoir_J_per_m2": 2.03, "values_are": "means over the cells", "cells_without_a_result": 0, "barrier_standard_error_eV": 0.14, "barrier_standard_error_is": "from the 0.14 eV by which such a contact's cells usually scatter", "chemical_potentials_against_the_elements_eV": {"Zn": -0.85, "Se": -0.85, "Rh": -0.56, "Si": -1.12}, "cells": [{"contact_face": "(001)", "contact_strains_percent": [3.9, -3.7], "area_angstrom2": 64.2, "formula": "Rh58Se36Si30Zn32", "electron_barrier_eV": 1.0, "hole_barrier_eV": 1.29, "interface_energy_J_per_m2": 1.46, "k_mesh": [6, 2, 1], "largest_force_eV_per_angstrom": 0.077, "relaxation_settled": true, "thickest_mixed_layer_angstrom": 0.0, "contact_atoms": 88, "contact_atoms_over_3.6_angstrom_from_the_semiconductors": 74, "structure_from_the_learned_potential": {"lattice_angstrom": [[4.007, 4.007, 0.0], [-8.015, 8.015, 0.0], [-4.23, 1.099, 43.113]], "species": ["Rh", "Rh", "Rh", "Si", "Si", "Si", "Rh", "Rh", "Rh", "Rh", "Rh", "Si", "Rh", "Si", "Si", "Rh", "Rh", "Se", "Se", "Se", "Se", "Zn", "Zn", "Zn", "Zn", "Se", "Se", "Se", "Se", "Zn", "Zn", "Zn", "Zn", "Se", "Se", "Se", "Se", "Zn", "Zn", "Zn", "Zn", "Se", "Se", "Se", "Se", "Zn", "Zn", "Zn", "Zn", "Se", "Se", "Se", "Se", "Zn", "Zn", "Zn", "Zn", "Se", "Se", "Se", "Se", "Zn", "Zn", "Zn", "Zn", "Se", "Se", "Se", "Se", "Zn", "Zn", "Zn", "Zn", "Se", "Se", "Se", "Se", "Zn", "Zn", "Zn", "Zn", "Se", "Se", "Se", "Se", "Rh", "Rh", "Si", "Si", "Rh", "Si", "Rh", "Rh", "Rh", "Rh", "Rh", "Si", "Si", "Si", "Rh", "Rh", "Rh", "Rh", "Rh", "Rh", "Si", "Si", "Si", "Rh", "Rh", "Rh", "Rh", "Rh", "Rh", "Si", "Si", "Si", "Rh", "Rh", "Rh", "Rh", "Rh", "Rh", "Si", "Si", "Si", "Rh", "Rh", "Rh", "Rh", "Rh", "Rh", "Si", "Si", "Si", "Rh", "Rh", "Rh", "Rh", "Rh", "Rh", "Si", "Si", "Si", "Rh", "Rh", "Rh", "Rh", "Rh", "Rh", "Si", "Si", "Si", "Rh", "Rh", "Rh"], "cartesian_positions_angstrom": [[-0.963, 8.356, -15.645], [-3.667, 11.03, -15.644], [1.701, 5.69, -15.577], [-5.291, 6.775, -15.138], [0.087, 1.387, -15.043], [-2.586, 4.049, -14.976], [-3.6, 8.446, -14.811], [1.72, 3.092, -14.73], [-0.878, 5.677, -14.709], [-3.574, 5.935, -13.78], [-6.151, 8.453, -13.756], [-1.882, 7.513, -13.649], [-0.787, 3.096, -13.612], [-4.51, 10.136, -13.589], [0.894, 4.917, -13.349], [3.24, 4.436, -12.873], [0.214, 7.452, -12.824], [-3.906, 5.524, -11.416], [-0.155, 2.2, -11.36], [-4.073, 10.508, -11.327], [0.096, 5.721, -11.11], [-5.914, 6.033, -10.084], [1.908, 2.081, -9.998], [-2.027, 5.919, -9.908], [-1.972, 2.045, -9.729], [-5.982, 8.035, -8.631], [-2.037, 8.029, -8.627], [2.017, 3.98, -8.432], [-2.002, 4.029, -8.362], [-4.006, 8.03, -7.141], [-7.954, 7.98, -7.104], [-0.077, 8.034, -7.083], [0.028, 4.008, -7.0], [0.012, 1.964, -5.667], [-0.008, 6.04, -5.654], [-4.023, 6.039, -5.692], [-3.995, 10.001, -5.684], [-6.011, 6.011, -4.25], [2.004, 2.004, -4.25], [-2.004, 2.004, -4.25], [-2.004, 6.011, -4.25], [-6.011, 8.014, -2.834], [2.004, 4.007, -2.834], [-2.004, 4.007, -2.834], [-2.004, 8.014, -2.834], [0.0, 8.014, -1.417], [-4.007, 8.014, -1.417], [4.007, 4.007, -1.417], [0.0, 4.007, -1.417], [-4.007, 6.011, 0.0], [-4.007, 10.018, 0.0], [0.0, 2.004, 0.0], [0.0, 6.011, 0.0], [-2.004, 2.004, 1.417], [-2.004, 6.011, 1.417], [-2.004, 10.018, 1.417], [2.004, 2.004, 1.417], [-2.004, 4.007, 2.834], [-2.004, 8.014, 2.834], [-6.011, 8.014, 2.834], [2.004, 4.007, 2.834], [4.007, 4.007, 4.25], [0.0, 4.007, 4.25], [0.0, 8.014, 4.25], [-4.007, 8.014, 4.25], [-0.03, 2.018, 5.692], [0.016, 5.997, 5.683], [-3.97, 5.999, 5.666], [-4.04, 10.025, 5.655], [-2.006, 9.99, 6.997], [1.982, 2.078, 7.085], [-1.97, 5.946, 7.103], [-2.019, 2.001, 7.141], [-6.038, 8.01, 8.364], [-1.979, 7.999, 8.429], [1.988, 4.038, 8.627], [-2.026, 3.976, 8.632], [-4.05, 7.98, 9.726], [-7.926, 8.034, 9.914], [-4.089, 4.105, 9.993], [-0.023, 3.91, 10.084], [-3.719, 9.915, 11.114], [-0.486, 6.076, 11.323], [-4.209, 6.162, 11.355], [0.48, 1.898, 11.418], [-5.453, 9.785, 12.83], [-2.441, 6.765, 12.872], [-2.923, 9.111, 13.351], [-0.129, 6.496, 13.588], [-5.104, 6.784, 13.616], [2.5, 3.872, 13.647], [-2.448, 4.132, 13.758], [0.071, 1.555, 13.779], [-3.683, 10.884, 14.712], [-1.096, 8.283, 14.729], [1.562, 5.588, 14.81], [-6.056, 8.584, 14.973], [-3.394, 5.909, 15.041], [-0.77, 3.272, 15.136], [-3.689, 8.302, 15.581], [-1.019, 5.654, 15.648], [1.654, 2.954, 15.647], [-5.647, 6.332, 16.49], [-0.321, 0.949, 16.497], [-3.032, 3.661, 16.551], [-4.041, 10.599, 17.054], [1.288, 5.265, 17.132], [-1.392, 7.951, 17.072], [-5.716, 8.929, 17.364], [-0.392, 3.586, 17.43], [-3.052, 6.282, 17.393], [-3.176, 8.824, 18.385], [2.174, 3.456, 18.399], [-0.519, 6.147, 18.418], [-4.842, 7.156, 18.719], [0.509, 1.789, 18.712], [-2.186, 4.483, 18.732], [-7.225, 7.434, 19.23], [-1.891, 2.08, 19.265], [-4.563, 4.768, 19.241], [-5.221, 9.432, 20.205], [0.123, 4.096, 20.217], [-2.559, 6.773, 20.216], [-2.836, 9.155, 20.723], [2.509, 3.81, 20.731], [-0.169, 6.487, 20.742], [-5.183, 6.807, 21.051], [0.165, 1.46, 21.043], [-2.513, 4.14, 21.056], [-3.711, 10.945, 22.061], [1.633, 5.611, 22.069], [-1.041, 8.286, 22.069], [-6.051, 8.604, 22.379], [-0.709, 3.265, 22.371], [-3.385, 5.938, 22.39], [-3.662, 8.319, 22.906], [1.676, 2.975, 22.896], [-1.0, 5.659, 22.908], [-5.669, 6.321, 23.878], [-0.31, 0.98, 23.844], [-3.002, 3.657, 23.872], [-4.03, 10.606, 24.395], [1.292, 5.285, 24.387], [-1.381, 7.944, 24.397], [-5.696, 8.939, 24.711], [-0.373, 3.614, 24.694], [-3.053, 6.274, 24.728], [-3.157, 8.814, 25.743], [2.187, 3.489, 25.681], [-0.511, 6.149, 25.719], [-4.825, 7.142, 26.06], [0.51, 1.809, 25.981], [-2.177, 4.491, 26.04], [-7.196, 7.424, 26.613], [-1.895, 2.124, 26.562], [-4.566, 4.739, 26.621]]}, "structure_relaxed_in_r2scan": {"lattice_angstrom": [[4.007, 4.007, 0.0], [-8.015, 8.015, 0.0], [-4.227, 1.113, 43.157]], "species": ["Rh", "Rh", "Rh", "Si", "Si", "Si", "Rh", "Rh", "Rh", "Rh", "Rh", "Si", "Rh", "Si", "Si", "Rh", "Rh", "Se", "Se", "Se", "Se", "Zn", "Zn", "Zn", "Zn", "Se", "Se", "Se", "Se", "Zn", "Zn", "Zn", "Zn", "Se", "Se", "Se", "Se", "Zn", "Zn", "Zn", "Zn", "Se", "Se", "Se", "Se", "Zn", "Zn", "Zn", "Zn", "Se", "Se", "Se", "Se", "Zn", "Zn", "Zn", "Zn", "Se", "Se", "Se", "Se", "Zn", "Zn", "Zn", "Zn", "Se", "Se", "Se", "Se", "Zn", "Zn", "Zn", "Zn", "Se", "Se", "Se", "Se", "Zn", "Zn", "Zn", "Zn", "Se", "Se", "Se", "Se", "Rh", "Rh", "Si", "Si", "Rh", "Si", "Rh", "Rh", "Rh", "Rh", "Rh", "Si", "Si", "Si", "Rh", "Rh", "Rh", "Rh", "Rh", "Rh", "Si", "Si", "Si", "Rh", "Rh", "Rh", "Rh", "Rh", "Rh", "Si", "Si", "Si", "Rh", "Rh", "Rh", "Rh", "Rh", "Rh", "Si", "Si", "Si", "Rh", "Rh", "Rh", "Rh", "Rh", "Rh", "Si", "Si", "Si", "Rh", "Rh", "Rh", "Rh", "Rh", "Rh", "Si", "Si", "Si", "Rh", "Rh", "Rh", "Rh", "Rh", "Rh", "Si", "Si", "Si", "Rh", "Rh", "Rh"], "cartesian_positions_angstrom": [[-0.972, 8.354, -15.674], [-3.67, 11.007, -15.666], [1.714, 5.717, -15.615], [-5.285, 6.765, -15.126], [0.094, 1.37, -15.042], [-2.594, 4.047, -14.969], [-3.571, 8.439, -14.777], [1.73, 3.126, -14.733], [-0.867, 5.688, -14.734], [-3.562, 5.902, -13.793], [-6.151, 8.462, -13.793], [-1.847, 7.488, -13.635], [-0.806, 3.073, -13.65], [-4.509, 10.142, -13.582], [0.917, 4.947, -13.38], [3.251, 4.448, -12.868], [0.249, 7.414, -12.809], [-3.905, 5.5, -11.409], [-0.163, 2.243, -11.348], [-4.052, 10.51, -11.303], [0.096, 5.675, -11.069], [-5.907, 6.021, -10.073], [1.905, 2.102, -10.003], [-2.029, 5.924, -9.909], [-1.966, 2.046, -9.723], [-5.979, 8.043, -8.628], [-2.038, 8.026, -8.601], [2.022, 3.985, -8.407], [-2.008, 4.034, -8.349], [-4.014, 8.036, -7.139], [-7.943, 7.982, -7.108], [-0.077, 8.034, -7.082], [0.027, 4.011, -6.999], [0.013, 1.966, -5.658], [-0.01, 6.041, -5.645], [-4.024, 6.043, -5.683], [-3.994, 10.005, -5.674], [-6.011, 6.011, -4.25], [2.004, 2.004, -4.25], [-2.004, 2.004, -4.25], [-2.004, 6.011, -4.25], [-6.011, 8.014, -2.834], [2.004, 4.007, -2.834], [-2.004, 4.007, -2.834], [-2.004, 8.014, -2.834], [0.0, 8.014, -1.417], [-4.007, 8.014, -1.417], [4.007, 4.007, -1.417], [0.0, 4.007, -1.417], [-4.007, 6.011, 0.0], [-4.007, 10.018, 0.0], [0.0, 2.004, 0.0], [0.0, 6.011, 0.0], [-2.004, 2.004, 1.417], [-2.004, 6.011, 1.417], [-2.004, 10.018, 1.417], [2.004, 2.004, 1.417], [-2.004, 4.007, 2.834], [-2.004, 8.014, 2.834], [-6.011, 8.014, 2.834], [2.004, 4.007, 2.834], [4.007, 4.007, 4.25], [0.0, 4.007, 4.25], [0.0, 8.014, 4.25], [-4.007, 8.014, 4.25], [-0.034, 2.019, 5.68], [0.012, 5.997, 5.671], [-3.972, 5.997, 5.655], [-4.041, 10.028, 5.642], [-2.01, 9.991, 6.993], [1.981, 2.082, 7.078], [-1.973, 5.938, 7.102], [-2.027, 2.011, 7.134], [-6.043, 8.018, 8.34], [-1.984, 7.995, 8.397], [1.987, 4.042, 8.594], [-2.035, 3.975, 8.621], [-4.053, 7.976, 9.71], [-7.933, 8.039, 9.898], [-4.109, 4.107, 9.991], [-0.015, 3.904, 10.065], [-3.678, 9.92, 11.055], [-0.5, 6.057, 11.287], [-4.252, 6.173, 11.332], [0.503, 1.899, 11.395], [-5.418, 9.758, 12.792], [-2.454, 6.76, 12.856], [-2.947, 9.096, 13.358], [-0.133, 6.503, 13.566], [-5.09, 6.806, 13.628], [2.522, 3.84, 13.616], [-2.461, 4.138, 13.773], [0.1, 1.548, 13.777], [-3.694, 10.876, 14.714], [-1.13, 8.279, 14.716], [1.57, 5.564, 14.754], [-6.061, 8.593, 14.95], [-3.386, 5.907, 15.022], [-0.765, 3.27, 15.104], [-3.723, 8.293, 15.589], [-0.999, 5.662, 15.645], [1.656, 2.966, 15.653], [-5.663, 6.308, 16.487], [-0.334, 0.931, 16.495], [-3.044, 3.64, 16.523], [-4.037, 10.598, 17.056], [1.297, 5.266, 17.099], [-1.388, 7.944, 17.058], [-5.731, 8.925, 17.384], [-0.395, 3.589, 17.42], [-3.06, 6.271, 17.398], [-3.161, 8.829, 18.383], [2.182, 3.472, 18.406], [-0.498, 6.159, 18.42], [-4.853, 7.145, 18.714], [0.496, 1.788, 18.712], [-2.19, 4.477, 18.719], [-7.223, 7.438, 19.25], [-1.88, 2.096, 19.264], [-4.559, 4.773, 19.258], [-5.209, 9.448, 20.203], [0.133, 4.104, 20.215], [-2.543, 6.779, 20.206], [-2.838, 9.149, 20.734], [2.506, 3.812, 20.739], [-0.17, 6.483, 20.75], [-5.164, 6.826, 21.064], [0.181, 1.479, 21.06], [-2.496, 4.156, 21.07], [-3.722, 10.934, 22.062], [1.625, 5.598, 22.068], [-1.053, 8.274, 22.068], [-6.05, 8.611, 22.389], [-0.708, 3.272, 22.386], [-3.376, 5.944, 22.398], [-3.673, 8.311, 22.927], [1.666, 2.967, 22.913], [-1.001, 5.651, 22.929], [-5.671, 6.319, 23.881], [-0.321, 0.973, 23.865], [-3.003, 3.658, 23.873], [-4.026, 10.62, 24.415], [1.303, 5.293, 24.416], [-1.369, 7.956, 24.42], [-5.707, 8.935, 24.727], [-0.381, 3.601, 24.716], [-3.053, 6.265, 24.751], [-3.147, 8.839, 25.752], [2.19, 3.498, 25.711], [-0.491, 6.165, 25.735], [-4.821, 7.142, 26.078], [0.511, 1.805, 26.032], [-2.165, 4.491, 26.077], [-7.176, 7.446, 26.642], [-1.87, 2.141, 26.615], [-4.535, 4.76, 26.65]]}}], "notes_on_the_results": {"notes": ["in cell 1 the two interfaces together are rich in the semiconductor's anions, as the search could choose among a face's endings and add atoms; a real contact with fewer to draw on could have another barrier", "the search could add or remove atoms at the chemical potentials given, as if from a reservoir, and the interface energy includes what that gained; had the two crystals been their only source, with pure elements left over, the same cells would give 2.03 J/m², or less if those elements reacted in turn", "the calculated gap is 0.2 to 0.4 eV narrower than the measured one"]}, "run_times": ["structure search with the learned potential PET-MAD (156 atoms): 1,265 s on 16 vCPUs (AMD EPYC).", "r²SCAN relaxation in our DFT code (156 atoms): 258 s on 16 vCPUs (AMD EPYC).", "r²SCAN single point in our DFT code (156 atoms): 1,177 s on 16 vCPUs (AMD EPYC)."]}